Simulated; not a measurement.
{"formula": "Pb5ZrTi4O15", "space_group": "Cmm2", "property": "surface energy and band edges", "of": {"face": "(1 5 0)", "terminations": ["Pb3O3 (out of Pb5O5), with ZrTi4O10 at 1.99 Å beneath it as cut", "Pb2O2 (out of Pb5O5), with ZrTi4O10 at 2.00 Å beneath it as cut"]}, "method": {"name": "r²SCAN on a slab", "program": "dft"}, "notes": ["The cut isn't flat, but goes round some atoms.", "The slab's two sides differ, so its energy and stress are their means, and any pair of numbers is in the order of the terminations.", "The slab is bare and stoichiometric. A learned potential (PET-OMat) chose its cut and starting positions, from which r²SCAN relaxed it, with its middle held.", "The values leave out spin–orbit coupling.", "The remaining notes are on the crystal's structure and ground state.", "The gap in r²SCAN is typically 20 to 30% too narrow, by our tests."], "caution": "Some of these results are doubtful; see the notes after them.", "values": {"mean_surface_energy_J_per_m2": null, "ionisation_energy_eV": null, "electron_affinity_eV": null}, "structure": {"cell": {"a": 5.526, "b": 27.645, "c": 4.381}, "sites": [["Pb", "2a", 0, 0, 0], ["Pb", "4e", 0, 0.2004, -0.0056], ["Pb", "4e", 0, 0.3974, 0.9962], ["Zr", "2b", 0, 0.5, 0.4433], ["Ti", "4e", 0, 0.1025, 0.4478], ["Ti", "4e", 0, 0.2991, 0.4461], ["O", "2b", 0, 0.5, 0.8924], ["O", "4c", 0.25, 0.25, 0.3507], ["O", "4e", 0, 0.103, 0.8459], ["O", "4e", 0, 0.2997, 0.8443], ["O", "8f", 0.2403, 0.0529, 0.3517], ["O", "8f", 0.2484, 0.3485, 0.3477]], "relaxed_in": "r²SCAN", "starting_structure": "a calculated one from the Materials Project", "slab": {"atoms": 125, "thickness_A": 19.5, "surface_cell": {"a": 4.38, "b": 19.54, "gamma": 90.0}}}, "ground_state": {"method": "r²SCAN", "program": "dft", "energy_above_hull_meV_per_atom": 10, "magnetic_order": "none"}, "notes_on_the_results": {"notes": ["More than 3.5 Å below the face, neighbouring atoms move 0.5 Å against each other as the slab relaxes, so it may no longer be a piece of this crystal. So its figures are unreliable, and none is given as a value.", "The cut breaks 18.7 Pb–O (2.47 to 2.84 Å) and 5.8 Ti–O (1.96 to 1.98 Å) bonds per nm², besides 1.2 Pb–O (2.93 Å) contacts, for the two new faces together."], "on_the_method": {"known_error": "None applies, since it gives no value."}}, "run_times": {"this_property": ["The learned potential PET-OMat, first guess at the structure, which DFT may not use (25 atoms): 8 s on 4 vCPUs (Intel Xeon).", "The learned potential PET-OMat, screening and relaxations of candidate slabs, 3 runs (at most 128 atoms): from 87 s (1 face) to 12 min (14 faces) on 16 vCPUs (AMD EPYC), summing to 16 min.", "r²SCAN single point, 18 runs: from 17 s (75 atoms, 3 k-points, cell with vacuum) to 12 min (125 atoms, 52 k-points, cell with vacuum) on 16 vCPUs (AMD EPYC), summing to 53 min.", "r²SCAN single point, 5 runs (25 atoms): from 24 s (9 k-points, cell with vacuum) to 41 s (70 k-points) on 4 vCPUs (AMD EPYC), summing to 2.6 min.", "r²SCAN relaxation in a fixed cell, 8 runs (cell with vacuum): from 11 s (25 atoms, 12 k-points, 8 steps) to 3.2 min (125 atoms, 4 k-points, 10 steps) on 16 vCPUs (AMD EPYC), summing to 11 min.", "r²SCAN single point with band energies, 4 runs (cell with vacuum): from 73 s (50 atoms, 20 k-points, bands at 46 k-points) to 5.2 min (125 atoms, 10 k-points, bands at 26 k-points) on 16 vCPUs (AMD EPYC), summing to 14 min.", "r²SCAN single point with band energies, 2 runs (25 atoms, bands at 1 k-point): 20 s (32 k-points) and 21 s (30 k-points) on 4 vCPUs (AMD EPYC).", "HSE06 single point with band energies (25 atoms, 30 k-points, bands at 4 k-points): 47 s on 16 vCPUs (AMD EPYC).", "HSE06 single point, 3 runs (cell with vacuum): from 30 s (25 atoms, 9 k-points) to 2.0 min (75 atoms, 3 k-points) on 16 vCPUs (AMD EPYC), summing to 4.4 min.", "Together these used 27 vCPU-hours.", "These runs were for 5 cuts of its faces together."]}}